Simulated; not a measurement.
{"formula": "La2CoNiSn4", "space_group": "Amm2", "property": "Bader charges", "method": {"name": "r²SCAN, with Bader's analysis of the density", "program": "our DFT code", "known_error": "In our tests on over 100 crystals, our DFT code's and VASP's mean charges of an element differed by 0.01 e in the median, and by about 0.3 e at most, in perchlorates, where our DFT code's match a calculation with all the electrons."}, "notes": ["Sites are numbered by element in the order of the structure's list, and are given only where an element's atoms differ by 0.05 e or more.", "A Bader charge is not an oxidation state: in a salt it's usually smaller, and in an alloy it also counts how the atoms share the space.", "Our own script averages the atoms' charges, and gives any maximum of the density on a bond between two like atoms of a non-metal or metalloid to those atoms.", "Electrons between the atoms, as in an electride, count as an atom's unless the density has a maximum there.", "The values leave out spin–orbit coupling.", "The remaining notes are on the crystal's structure and ground state.", "r²SCAN puts the magnetic metals Cr, Fe and Co too low in energy beside many of their compounds, so one that has been made can seem unstable, most of all where that element is among its competing phases."], "caution": "The crystal's structure or ground state is in some doubt; see the notes after the results.", "values": {"mean_charges_e": {"La": 1.48, "Co": -0.47, "Ni": -0.63, "Sn": -0.47}, "charges_of_unlike_sites_e": {"Sn1": -0.2, "Sn2": -0.75, "Sn3": -0.7, "Sn4": -0.21}, "mean_basin_volumes_Å3": {"La": 23.9, "Co": 16.8, "Ni": 16.7, "Sn": 27.2}}, "structure": {"cell": {"a": 4.538, "b": 4.527, "c": 18.492}, "sites": [["La", "2a", 0, 0, 0], ["La", "2b", 0.5, 0, 0.2212], ["Co", "2a", 0, 0, 0.7892], ["Ni", "2b", 0.5, 0, 0.428], ["Sn", "2a", 0, 0, 0.3612], ["Sn", "2a", 0, 0, 0.6542], ["Sn", "2b", 0.5, 0, 0.5617], ["Sn", "2b", 0.5, 0, 0.8606]], "relaxed_in": "r²SCAN", "starting_structure": "a calculated one from the Open Quantum Materials Database"}, "ground_state": {"method": "r²SCAN", "program": "our DFT code", "energy_above_hull_meV_per_atom": 14, "magnetic_order": "antiferromagnetic"}, "notes_on_the_results": {"notes": ["The remaining notes are on the crystal's structure and ground state.", "Only some starts reach its moments, and DFT often gives such a metal moments that the real one lacks, so this one's may not be real.", "In its magnetic order, a distortion shifts atoms by up to 0.04 Å, which is averaged out in the structure that is given."]}, "run_times": {"this_property": ["Our DFT code, r²SCAN single point with Bader charges (16 atoms, 252 k-points, spin-polarised): 1.8 min on 16 vCPUs (AMD EPYC)."]}}